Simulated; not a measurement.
{"formula": "K3Cd2RhO6", "space_group": "C2/m", "property": "Bader charges", "method": {"name": "r²SCAN, with Bader's analysis of the density", "program": "our DFT code", "known_error": "In our tests on over 100 crystals, our DFT code's and VASP's mean charges of an element differed by 0.01 e in the median, and by about 0.3 e at most, in perchlorates, where our DFT code's match a calculation with all the electrons."}, "notes": ["A Bader charge is not an oxidation state: in a salt it's usually smaller, and in an alloy it also counts how the atoms share the space.", "Our own script averages the atoms' charges, and gives any maximum of the density on a bond between two like atoms of a non-metal or metalloid to those atoms.", "Electrons between the atoms, as in an electride, count as an atom's unless the density has a maximum there.", "The remaining notes are on the crystal's structure and ground state.", "Without a U, r²SCAN can turn an insulating oxide or halide with moments into a metal.", "r²SCAN can give a metal moments that are too large, or that the real one lacks, and can choose the wrong order."], "caution": "The crystal's structure or ground state is in some doubt; see the notes after the results.", "values": {"mean_charges_e": {"K": 0.82, "Cd": 1.23, "Rh": 1.77, "O": -1.12}, "mean_basin_volumes_Å3": {"K": 17.2, "Cd": 15.0, "Rh": 10.7, "O": 13.1}}, "structure": {"cell": {"a": 5.775, "b": 9.989, "c": 6.241, "beta": 107.99}, "sites": [["K", "2a", 0, 0, 0], ["K", "4g", 0, 0.3272, 0], ["Cd", "4h", 0, 0.1661, 0.5], ["Rh", "2d", 0, 0.5, 0.5], ["O", "4i", 0.2745, 0, 0.6866], ["O", "8j", 0.2066, 0.3552, 0.6839]], "relaxed_in": "r²SCAN", "starting_structure": "a calculated one from the Alexandria database"}, "ground_state": {"method": "r²SCAN", "program": "our DFT code", "energy_above_hull_meV_per_atom": 0, "magnetic_order": "antiferromagnetic", "kind_of_order_is_decided_in_this_method": false}, "notes_on_the_results": {"notes": ["The remaining notes are on the crystal's structure and ground state.", "The magnetic order is undecided, since the lowest states are too close to rank with confidence.", "The ground state leaves out spin–orbit coupling, which is strong on Rh, and can change or remove the moments, and with them the order and any gap."]}, "run_times": {"this_property": ["Our DFT code, r²SCAN single point with Bader charges (24 atoms, 288 k-points, spin-polarised): 3.2 min on 16 vCPUs (Intel Xeon)."]}}